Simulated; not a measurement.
{"material": "amorphous SiO₂/largely crystalline HfO₂ with an oxide layer of 50% Lu and 50% Mg", "family": "dipole layers between amorphous silica and largely crystalline hafnia", "design": {"dopant": "Mg", "codopant": "Lu", "share": 50}, "added_cations_1e14_per_cm2": {"Lu": 3.63, "Mg": 3.63}, "method": "Learned potentials made this structure. NEP89 quenched the two films, and PET-MAD relaxed them, and then, with every mass set to 25 u, melted the middle of the stack at 5000 K, held it at 3200 K for 4.5 ps, cooled it to 1400 K in 9 ps and then to 100 K, and relaxed it. r²SCAN at 500 eV (PAW, Γ point, dipole correction) then relaxed it for up to 12 steps, towards 0.12 eV/Å. Atoms tagged 0 stayed where the potentials put them, and those tagged 2 moved as one body. The undoped stacks' and crystalline oxides' values were calculated beforehand in the DFT code, with the same PAW files. A threshold shift is the vacuum step of a blank, which is the same stack with a layer of HfO₂, less this stack's.", "check_against_measurements": "This method missed its check: for six elements, differences between mean shifts were 0.32 V off, where 0.25 was allowed and predicting no change gives 0.44. That supports a large change's direction, and not its size. The other quantities are unchecked. No measured shift was compared for Lu.", "limits": "There is no silicon channel, gate metal or fixed charge, and the layer was put at the interface by hand. The potentials have no explicit long-range electrostatics. PET-MAD's energies favour large dipoles more than r²SCAN's do, so it probably exaggerates differences between layers. The slab's free faces can set its gap. The melt's height is fixed by an assumed volume for each oxide, which the added thickness mostly repeats.", "note": "This is one small glass. Its step scatters from glass to glass by 0.6 to 1.2 V, depending on the layer, so only the mean of many is a prediction. A state's shares are as the DFT code divides it among the atoms, and another division would give other shares.", "zero_of_the_shifts": "The blank only adds HfO₂ to HfO₂, which should shift nothing, yet its vacuum step lies 0.26 ± 0.05 V from that of the stack with no layer, for an unknown cause. So the zero of these shifts is unsure by about that much, and those from the blank were mostly more negative than the measured ones.", "threshold_shift_of_all_cells_V": {"mean": -0.289, "standard_error": 0.077, "cells": 128, "mean_from_the_stack_with_no_layer": -0.025}, "r2SCAN": {"vacuum_step_hafnia_less_silica_eV": -1.588, "slab_gap_eV": 4.197, "highest_filled_state_shares": {"Si": 0.04, "O": 0.94, "Hf": 0.0, "Mg": 0.01, "Lu": 0.0}, "lowest_empty_state_shares": {"Si": 0.0, "O": 0.4, "Hf": 0.6, "Mg": 0.0, "Lu": 0.0}, "threshold_shift_V": -0.345, "largest_force_left_eV_per_angstrom": 0.107, "dopants": {"Lu": {"effective_coordination_number": 5.09, "oxygen_bond_angstrom": 2.189, "share_of_its_oxygens_on_Si": 0.41, "share_of_its_oxygens_on_Hf": 0.68}, "Mg": {"effective_coordination_number": 3.76, "oxygen_bond_angstrom": 1.992, "share_of_its_oxygens_on_Si": 0.73, "share_of_its_oxygens_on_Hf": 0.27}}, "Si_O_Si_bridges": 41, "oxygens_on_one_Si": 14, "O_O_bonds": 0}, "structure_from_the_learned_potentials": {"cell_angstrom": [10.5, 10.5, 28.0], "elements": "Si O O O O Si Si O O O Si O Si O O Si Si O Si Si O O O O O O O Si O O Si O O O O O O O Si O Si Si O O Si O Si O O O O Si O O O O Si O O O Si O O Si O O Si O O Si Si Si O Hf Hf O O O O O O O O Hf O Hf O O O O O Hf O Hf O Hf O O O O O Hf Hf O O Hf Hf O O O O O Hf Hf O O O O Hf Hf O O O O Hf Hf O O O O Hf Hf O O Hf Hf O Hf Hf O O O Hf O O O O Mg O Mg O O Lu O O Mg Lu Lu Lu Mg O O", "tags": "000001011011011100101010101100101100001101100101011011011110000110100100221222121111112221212121122121112212111222111122122112111222222112212211111111111111111111", "positions_angstrom": [[2.89, 8.423, 5.578], [7.888, 6.806, 5.926], [8.286, 2.009, 6.904], [9.665, 8.575, 5.43], [4.387, 8.602, 5.003], [6.449, 2.684, 14.349], [6.776, 9.222, 8.46], [4.311, 3.635, 9.746], [5.824, 3.075, 12.979], [8.072, 8.752, 7.596], [0.196, 0.35, 12.593], [9.405, 6.161, 11.024], [1.938, 3.24, 6.645], [6.964, 10.402, 9.487], [10.368, 4.461, 12.996], [8.872, 5.364, 9.705], [1.843, 8.073, 8.119], [3.144, 2.26, 6.165], [7.486, 5.454, 14.769], [1.388, 6.0, 6.12], [0.524, 1.763, 13.331], [4.971, 0.527, 5.413], [1.444, 9.768, 12.624], [1.742, 9.541, 5.221], [10.106, 4.224, 9.639], [8.966, 5.626, 8.114], [6.167, 6.933, 11.808], [7.712, 10.469, 13.53], [0.643, 9.047, 7.578], [0.4, 2.81, 6.341], [0.711, 1.129, 9.805], [2.182, 4.626, 5.882], [4.102, 8.083, 14.54], [3.745, 6.072, 16.756], [7.006, 9.18, 5.168], [5.868, 2.868, 5.857], [1.496, 6.551, 7.651], [10.315, 5.756, 5.822], [3.001, 6.604, 10.507], [7.236, 5.43, 9.961], [8.16, 8.385, 6.001], [6.166, 0.371, 10.826], [6.975, 9.16, 14.058], [10.125, 0.452, 5.95], [8.85, 5.644, 6.491], [1.979, 0.206, 9.675], [0.329, 9.528, 6.04], [2.299, 7.913, 9.673], [4.987, 1.571, 7.916], [1.286, 2.637, 10.479], [8.303, 6.01, 13.475], [9.874, 1.693, 6.922], [10.25, 0.62, 11.046], [6.401, 7.892, 9.323], [2.157, 7.042, 5.143], [4.488, 6.283, 9.97], [6.112, 6.604, 10.258], [1.988, 5.301, 10.337], [7.276, 0.245, 11.995], [5.635, 9.435, 7.333], [4.702, 1.822, 6.324], [6.578, 3.609, 8.219], [3.113, 8.473, 7.195], [9.7, 5.918, 12.629], [3.102, 3.926, 12.943], [1.97, 3.516, 8.23], [1.23, 4.035, 9.576], [10.328, 1.296, 8.407], [8.047, 4.34, 6.027], [5.395, 2.736, 9.04], [7.188, 3.207, 6.749], [5.518, 9.542, 5.719], [3.462, 2.122, 21.17], [10.462, 0.651, 22.563], [1.944, 7.216, 16.786], [6.958, 2.121, 21.174], [5.207, 4.609, 22.94], [5.213, 7.05, 22.99], [5.146, 8.732, 19.428], [5.214, 9.858, 22.936], [3.165, 1.132, 17.824], [5.952, 6.017, 14.917], [8.674, 8.593, 19.35], [3.552, 9.837, 18.74], [9.812, 9.214, 17.07], [0.11, 5.087, 18.815], [10.459, 4.649, 20.982], [10.456, 7.372, 21.177], [10.467, 9.9, 20.978], [8.37, 0.541, 18.701], [1.714, 9.855, 22.934], [1.896, 7.804, 13.73], [3.459, 4.65, 20.984], [3.762, 5.085, 18.768], [10.46, 2.124, 21.176], [7.106, 4.639, 18.904], [2.046, 6.119, 18.752], [3.46, 7.37, 21.18], [8.708, 4.609, 22.938], [5.6, 5.892, 18.524], [6.964, 7.368, 21.171], [1.732, 2.559, 17.525], [5.097, 7.453, 16.189], [3.551, 3.656, 17.338], [1.714, 1.797, 22.986], [3.463, 0.651, 22.561], [5.117, 2.296, 17.536], [8.706, 7.053, 22.997], [7.274, 1.268, 14.402], [9.401, 10.266, 13.542], [8.68, 5.878, 18.914], [3.466, 9.895, 20.979], [6.96, 5.902, 22.567], [8.708, 3.239, 21.465], [5.198, 3.413, 19.313], [2.022, 6.201, 14.98], [1.314, 8.727, 15.402], [8.838, 3.397, 19.396], [6.959, 0.653, 22.565], [8.71, 8.489, 21.462], [0.157, 6.533, 17.334], [1.708, 4.605, 22.938], [8.714, 9.862, 22.93], [8.234, 5.804, 16.124], [8.951, 2.159, 17.733], [1.709, 8.486, 21.462], [0.366, 1.235, 18.281], [1.666, 9.101, 19.16], [1.722, 3.116, 15.549], [5.208, 1.802, 22.992], [5.209, 3.241, 21.465], [5.213, 8.487, 21.463], [1.704, 7.047, 22.992], [6.961, 9.898, 20.982], [10.455, 5.901, 22.568], [6.88, 9.601, 18.815], [5.54, 0.46, 18.177], [1.711, 3.239, 21.462], [3.457, 5.9, 22.57], [6.69, 8.372, 17.174], [8.708, 1.802, 22.992], [6.961, 4.646, 20.983], [10.27, 9.92, 18.843], [7.073, 3.053, 17.526], [5.258, 2.708, 15.516], [0.217, 7.106, 13.018], [5.86, 1.902, 10.422], [2.777, 9.57, 10.97], [1.677, 3.592, 19.266], [4.54, 3.458, 11.671], [10.36, 3.73, 17.275], [3.088, 7.441, 11.931], [8.706, 7.383, 17.355], [4.856, 9.982, 11.316], [7.659, 3.785, 14.714], [10.314, 10.132, 15.472], [10.18, 3.221, 14.873], [3.374, 4.365, 14.978], [5.386, 8.428, 12.88], [1.38, 3.308, 12.396], [9.595, 1.492, 15.924], [3.568, 8.571, 17.216]]}, "structure_after_r2SCAN": {"cell_angstrom": [10.5, 10.5, 28.0], "elements": "Si O O O O Si Si O O O Si O Si O O Si Si O Si Si O O O O O O O Si O O Si O O O O O O O Si O Si Si O O Si O Si O O O O Si O O O O Si O O O Si O O Si O O Si O O Si Si Si O Hf Hf O O O O O O O O Hf O Hf O O O O O Hf O Hf O Hf O O O O O Hf Hf O O Hf Hf O O O O O Hf Hf O O O O Hf Hf O O O O Hf Hf O O O O Hf Hf O O Hf Hf O Hf Hf O O O Hf O O O O Mg O Mg O O Lu O O Mg Lu Lu Lu Mg O O", "tags": "000001011011011100101010101100101100001101100101011011011110000110100100221222121111112221212121122121112212111222111122122112111222222112212211111111111111111111", "positions_angstrom": [[2.89, 8.423, 5.578], [7.888, 6.806, 5.926], [8.286, 2.009, 6.904], [9.665, 8.575, 5.43], [4.387, 8.602, 5.003], [6.698, 2.67, 14.204], [6.776, 9.222, 8.46], [4.325, 3.634, 9.724], [6.183, 3.106, 12.802], [8.072, 8.752, 7.596], [0.368, 0.366, 12.457], [9.324, 6.152, 11.09], [1.938, 3.24, 6.645], [7.013, 10.454, 9.412], [10.566, 4.523, 12.892], [8.883, 5.373, 9.714], [1.843, 8.073, 8.119], [3.144, 2.26, 6.165], [7.585, 5.366, 14.864], [1.388, 6.0, 6.12], [0.736, 1.774, 13.174], [4.971, 0.527, 5.413], [1.619, 9.799, 12.468], [1.742, 9.541, 5.221], [10.133, 4.267, 9.658], [8.966, 5.626, 8.114], [6.187, 6.82, 11.8], [7.909, 10.429, 13.432], [0.643, 9.047, 7.578], [0.4, 2.81, 6.341], [0.784, 1.152, 9.738], [2.182, 4.626, 5.882], [4.388, 8.094, 14.422], [3.884, 6.152, 16.568], [7.006, 9.18, 5.168], [5.868, 2.868, 5.857], [1.496, 6.551, 7.651], [10.315, 5.756, 5.822], [3.066, 6.598, 10.444], [7.242, 5.412, 9.912], [8.16, 8.385, 6.001], [6.245, 0.406, 10.765], [7.241, 9.088, 13.964], [10.125, 0.452, 5.95], [8.85, 5.644, 6.491], [2.076, 0.27, 9.564], [0.329, 9.528, 6.04], [2.329, 7.916, 9.658], [4.987, 1.571, 7.916], [1.316, 2.65, 10.447], [8.604, 6.061, 13.782], [9.874, 1.693, 6.922], [10.327, 0.592, 10.949], [6.439, 7.938, 9.393], [2.157, 7.042, 5.143], [4.533, 6.282, 9.857], [6.133, 6.582, 10.229], [2.028, 5.312, 10.321], [7.348, 0.179, 11.926], [5.635, 9.435, 7.333], [4.702, 1.822, 6.324], [6.578, 3.609, 8.219], [3.113, 8.473, 7.195], [9.823, 5.962, 12.65], [3.36, 4.008, 12.807], [1.97, 3.516, 8.23], [1.248, 4.053, 9.569], [10.328, 1.296, 8.407], [8.047, 4.34, 6.027], [5.405, 2.74, 9.014], [7.188, 3.207, 6.749], [5.518, 9.542, 5.719], [3.722, 2.252, 20.878], [10.722, 0.782, 22.271], [2.133, 7.309, 16.586], [7.218, 2.251, 20.882], [5.467, 4.739, 22.648], [5.473, 7.18, 22.699], [5.411, 8.825, 19.152], [5.474, 9.988, 22.644], [3.416, 1.222, 17.57], [6.03, 5.855, 14.818], [8.935, 8.689, 19.064], [3.822, 9.935, 18.479], [10.109, 9.245, 16.829], [0.32, 5.152, 18.543], [10.719, 4.779, 20.691], [10.716, 7.503, 20.886], [10.727, 10.03, 20.687], [8.644, 0.622, 18.457], [1.975, 9.986, 22.642], [2.052, 7.842, 13.552], [3.719, 4.78, 20.692], [3.945, 5.181, 18.523], [10.72, 2.254, 20.885], [7.369, 4.823, 18.489], [2.202, 6.229, 18.524], [3.72, 7.5, 20.888], [8.968, 4.739, 22.646], [5.776, 6.036, 18.245], [7.224, 7.499, 20.88], [1.987, 2.634, 17.257], [5.33, 7.474, 16.09], [3.79, 3.746, 17.077], [1.974, 1.927, 22.694], [3.723, 0.781, 22.269], [5.336, 2.378, 17.324], [8.966, 7.183, 22.706], [7.458, 1.225, 14.298], [9.59, 10.278, 13.404], [8.966, 6.036, 18.775], [3.726, 10.025, 20.687], [7.22, 6.033, 22.275], [8.968, 3.369, 21.173], [5.442, 3.564, 19.031], [2.219, 6.275, 14.773], [1.599, 8.836, 15.214], [9.106, 3.55, 19.085], [7.219, 0.784, 22.274], [8.97, 8.619, 21.17], [0.331, 6.508, 16.952], [1.968, 4.735, 22.647], [8.974, 9.992, 22.639], [7.998, 5.662, 16.41], [9.175, 2.237, 17.49], [1.97, 8.616, 21.17], [0.628, 1.325, 18.033], [1.928, 9.178, 18.885], [1.996, 3.171, 15.293], [5.468, 1.932, 22.701], [5.469, 3.371, 21.173], [5.473, 8.617, 21.172], [1.964, 7.178, 22.7], [7.221, 10.029, 20.69], [10.715, 6.031, 22.276], [7.132, 9.709, 18.547], [5.769, 0.544, 17.944], [1.971, 3.369, 21.171], [3.717, 6.031, 22.278], [6.97, 8.461, 16.932], [8.968, 1.932, 22.7], [7.221, 4.777, 20.692], [10.543, 10.017, 18.576], [7.296, 3.064, 17.306], [5.469, 2.728, 15.304], [0.324, 7.198, 12.903], [5.932, 1.941, 10.394], [2.918, 9.64, 10.836], [1.942, 3.694, 18.985], [4.792, 3.502, 11.607], [10.597, 3.78, 16.98], [3.234, 7.426, 11.851], [8.952, 7.463, 17.168], [4.931, 10.021, 11.226], [7.907, 3.746, 14.662], [10.594, 10.212, 15.272], [10.439, 3.245, 14.701], [3.674, 4.497, 14.819], [5.597, 8.487, 12.767], [1.635, 3.361, 12.315], [9.823, 1.513, 15.71], [3.832, 8.632, 17.006]]}, "run_times": ["melt and quench of 2 cells with the learned potential PET-MAD, 64 runs (162 atoms): 2,270 to 4,951 s each on 4 vCPUs (AMD EPYC, Intel Xeon).", "r²SCAN relaxation, 128 runs (162 atoms): 87 to 965 s each on 16 vCPUs (AMD EPYC, Intel Xeon).", "HSE06 single point, 4 runs (162 atoms): 624 to 1,263 s each on 16 vCPUs (AMD EPYC, Intel Xeon)."]}